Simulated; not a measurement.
{"formula": "BaBiBS4", "space_group": "C2/m", "property": "point defect", "of": {"defect": "Be on B's site"}, "method": {"name": "r²SCAN supercell at one k-point, searched from several starting structures in PBEsol, corrected for its size, and set against HSE06's band edges", "program": "VASP 6.6.1, with our DFT code for the band edges and the permittivity, and pydefect 0.10.1 for the correction", "known_error": "Twenty-four acceptors' levels were 0.26 eV from measured ones on average, and mostly too deep; formation energies were 0.5 eV off for Schottky and Frenkel pairs, nearly all in halides, and a like calculation of neutral oxygen vacancies was 0.8 eV off."}, "notes": ["Charges from +3 to −1 were calculated, in a supercell of 56 atoms whose images lie 9.9 Å apart. There, at one mean-value k-point, away from Γ, VASP relaxed 15 defect structures with PBEsol, and then, with r²SCAN, the best at each charge that the defect held. A relaxation stops, often at its first step in the second functional, once it is predicted to gain under 4 meV more in the first or 8 meV in the second, and that gain is counted. One that runs out of steps may have up to 50 meV left. The size correction (after Kumagai and Oba) uses a static permittivity taken as 8 to over 200 by axis. In our DFT code's perturbation theory with r²SCAN a polar vibration is too near zero in frequency to fix the permittivity, and that vibration is taken as real and very soft.", "The band edges are HSE06's, by our DFT code, 2.8 eV apart. Aligned by the mean electrostatic potential, HSE06's valence-band top lies 0.34 eV below r²SCAN's, and its conduction-band bottom 0.11 eV above r²SCAN's, whose gap is 2.34 eV with the supercell's settings. These values leave out spin–orbit coupling, which narrows the ground state's gap by 0.31 eV. Unless it is said below, a deep level stays put while those edges move, so its depth changes by that edge's shift.", "This Be has no valence electron left to give once the defect's charge is −1, so at +1 the further holes are on the host's atoms. Only the nearest neighbours are listed, so longer bonds may be left out.", "The remaining notes are on the crystal's structure and ground state.", "Without spin–orbit coupling, the gap in r²SCAN of a compound of Pb, Bi or Po can be far wider than the real one, as it is in PbTe and Bi₂Te₃.", "With spin–orbit coupling a gap in r²SCAN is usually too narrow, so it needn't be nearer the real one than the gap without."], "caution": "Some of these results are doubtful; see the notes after them.", "structure": {"cell": {"a": 15.173, "b": 6.269, "c": 7.676, "beta": 101.29}, "sites": [["Ba", "4i", 0.1805, 0, 0.1905], ["Bi", "4i", 0.4515, 0, 0.2419], ["B", "4i", 0.1041, 0, 0.656], ["S", "4i", 0.0348, 0, 0.82], ["S", "4i", 0.3397, 0, 0.9546], ["S", "8j", 0.1395, 0.2477, 0.5708]], "relaxed_in": "r²SCAN", "starting_structure": "a measured one from the Crystallography Open Database"}, "values": {"stable_charges": null, "transition_levels": null, "formation_energy_with_fermi_level_at_valence_band_top_eV": null, "formation_energy_with_fermi_level_in_mid_gap_eV": null}, "ground_state": {"method": "r²SCAN", "program": "our DFT code", "energy_above_hull_meV_per_atom": 0, "magnetic_order": "none"}, "notes_on_the_results": {"notes": ["The defect's levels aren't settled, since at a charge of +3 the whole cell rearranged. Started from the same rearrangement, the perfect supercell gains nothing that matters in PBEsol, so the rearrangement is the defect's own, and reaches too far for this cell.", "The study goes on without counting those runs of the defect, so none of the numbers below is settled. That leaves no calculated state at a charge of +3, though one there may be stable. It may lie far lower, so any formation energy below may be far too high, and any charge beyond those that were calculated is a guess. As the Fermi level rises through the gap, the defect's charge goes from +1 to −1. (+1/−1) lies 0.91 eV above the valence-band top and 1.87 eV below the conduction-band bottom. It takes more than one electron at once, but there the charge 0 lies 0.09 eV higher with its hole self-trapped (and its self-interaction taken out), so near that a negative U isn't shown. A missing state could only deepen the acceptor level.", "At a charge of −1, it has 3 S at 1.95 to 1.98 Å, where B had 3 S at 1.80 Å. At a charge of +1, it has 4 S at 2.02 to 2.12 Å, where B had 3 S at 1.80 Å, and lies 1.5 Å off the site, and one S atom has moved 1.4 Å towards the defect's site, and two S have formed a bond of 2.09 Å.", "Formation energy, not settled: 0.75 eV with the Fermi level in mid-gap (0.33 eV at the valence-band top and −0.64 eV at the conduction-band bottom), under the conditions of growth that favour the defect most, with chemical potentials, counted from the elements at 0 K, of −2.43 eV for Be and −1.49 eV for B, in equilibrium with solid BaBi₂S₄ from the Materials Project, solid BeS from the Materials Project, solid Ba₂BS₆ and solid Ba₇B₄S₁₃ from the Materials Project. Where the energy is below zero, the defect would form until it had moved the Fermi level.", "At a charge of 0 the defect can capture an electron from the conduction-band bottom, which frees 1.96 eV. Its luminescence isn't settled, since its levels aren't, so these numbers are only for information. The atoms then move, by 12.2 amu^½ Å in mass-weighted distance, and give 1.10 eV to phonons, so the emission peaks at 0.86 eV. Of that relaxation, 0.31 eV is the correction for the cell's size, mostly for the ions' polarisation beyond it. The motion and its forces are only those within the cell. By the forces that set off that motion, the phonons' mean energy is 29 meV, and so the Huang–Rhys factor is 38. That makes the band 0.42 eV wide at half its height in the cold, and 0.59 eV at 300 K. The two states' parabolas cross 0.17 eV up, which is the classical barrier to capture without light. Any error in HSE06's gap passes into these energies. This capture is at the level (0/−1), 0.82 eV above the valence-band top and 1.96 eV below the conduction-band bottom. That isn't among the levels above, since the state at a charge of 0 misses being stable by 0.09 eV where it comes nearest. In that state the hole traps itself. It is shared by two S, which close from 3.06 to 2.93 Å and hold 39% and 25% of its orbital.", "At a charge of +3 at least one starting structure didn't settle, or rearranged the whole cell, and is left out.", "These further numbers aren't settled. A state at a charge of +3 isn't counted, since the whole cell rearranged. If it is counted, then by r²SCAN's own states, at +3, +2, +1, 0 and −1, without the trapped one, (+3/−1) lies 1.06 eV above the valence-band top."]}, "run_times": {"this_property": ["Our DFT code, r²SCAN single point (14 atoms, 30 k-points): 9 s on 4 vCPUs (AMD EPYC).", "Our DFT code, HSE06 single point with band energies (14 atoms, 30 k-points, bands at 5 k-points): 3.0 min on 16 vCPUs (AMD EPYC).", "Our DFT code, r²SCAN single point with band energies (14 atoms, 64 k-points, bands at 4 k-points): 15 s on 4 vCPUs (AMD EPYC).", "Our DFT code, r²SCAN DFPT Γ-point phonons, permittivity and Born charges with their ground state (14 atoms, 48 k-points, further k-points of its own for the field's response): 59 s on 16 vCPUs (AMD EPYC).", "Our DFT code, r²SCAN DFPT Γ-point phonons with their ground state (14 atoms, 192 k-points): 82 s on 16 vCPUs (AMD EPYC).", "pydefect, finite-size charge corrections, 22 runs: 3 to 6 s each on 4 vCPUs (AMD EPYC), summing to 93 s.", "Its runs, timed or not, include those on the perfect crystal, and any on an element, but not those behind its hull of competing phases."]}}